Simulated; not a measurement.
{"formula": "C4H14Cl2N2Pd", "space_group": "P2_1/c", "property": "spin–orbit splittings at the band edges", "method": {"name": "r²SCAN with spin–orbit coupling", "program": "dft", "known_error": "In our tests on 11 semiconductors with no atom heavier than tellurium, r²SCAN's split-off energies were typically 5% under the measured ones (in Carrier and Wei, arXiv:cond-mat/0403409), while its gaps are usually too narrow, and its spin splittings have had only one test against measurement (Sakano et al., arXiv:1205.3005)."}, "notes": ["The bands, and so the gap, were made self-consistent with spin–orbit coupling, with no atom moved.", "The crystal has an inversion, which with time reversal keeps every level twofold, so no band's spins are split.", "Coordinates of k are in the reciprocal axes of the conventional cell.", "The remaining notes are on the crystal's structure and ground state.", "In a crystal of molecules, the gap in r²SCAN+rVV10 was typically 35 to 45% narrower than by G₀W₀ in our tests."], "structure": {"cell": {"a": 7.579, "b": 5.966, "c": 10.022, "beta": 100.06}, "sites": [["N", "4e", 0.1938, 0.209, 0.1013], ["H", "4e", 0.1344, 0.2161, 0.6741], ["H", "4e", 0.1352, 0.0274, 0.4598], ["H", "4e", 0.301, 0.5445, 0.7368], ["H", "4e", 0.3325, -0.0113, 0.5824], ["H", "4e", 0.3295, 0.1854, 0.4476], ["H", "4e", 0.4119, 0.5046, 0.5957], ["H", "4e", 0.4455, 0.1916, 0.2308], ["Pd", "2a", 0, 0, 0], ["C", "4e", 0.2513, 0.1116, 0.5176], ["C", "4e", 0.3478, 0.0794, 0.1711], ["Cl", "4e", 0.1716, 0.5846, 0.3365]], "relaxed_in": "r²SCAN+rVV10", "starting_structure": "a measured one from the Crystallography Open Database"}, "values": {"r²SCAN_gap_without_the_coupling_eV": 2.76, "r²SCAN_gap_with_the_coupling_eV": 2.66, "valence_top_at": "Γ", "conduction_bottom_at": "near k = (0, 0, 0.33)", "valence_spin_splitting_meV": 0, "valence_spin_splitting_coefficient_α_eV_Å": 0, "conduction_spin_splitting_meV": 0, "conduction_spin_splitting_coefficient_α_eV_Å": 0}, "ground_state": {"method": "r²SCAN+rVV10", "program": "dft", "energy_above_hull_meV_per_atom": 141, "magnetic_order": "none"}, "notes_on_the_results": {"notes": ["Without the coupling, neither edge is a threefold level that lies clear of the other bands, so no split-off energy is given.", "The remaining notes are on the crystal's structure and ground state.", "Its volume ends 7% smaller than in the measured structure from which it began. The calculation leaves out thermal and zero-point expansion."]}, "run_times": {"this_property": ["r²SCAN single point (46 atoms, 24 k-points): 12 s on 4 vCPUs (AMD EPYC).", "r²SCAN single point (46 atoms, 80 k-points): 12 s on 16 vCPUs (AMD EPYC).", "r²SCAN single point with band energies, 3 runs (46 atoms, 24 k-points): from 7 s (bands at 10 k-points) to 13 s (bands at 64 k-points) on 16 vCPUs (AMD EPYC), summing to 29 s.", "r²SCAN+SOC single point with band energies (46 atoms, 24 k-points, with a search for the band edges over many further k-points): 19 s on 16 vCPUs (AMD EPYC).", "Together these used 17 vCPU-minutes."]}}